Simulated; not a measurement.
{"formula": "Sc4IrAg3", "space_group": "R-3m", "property": "optical response and colour of a metal", "method": {"name": "r²SCAN", "program": "dft", "known_error": "In our tests on 21 metals, its reflectance near 633 nm missed the measured one by 4 percentage points in the median, but by 19 to 28 in copper, TiN and AuAl₂, and in an earlier test by 38 in VN."}, "notes": ["The spectrum is that of independent particles, without local fields or spin–orbit coupling. The free electrons' damping isn't calculated, but taken as 0.1 eV. The transitions between bands are smeared by 0.1 eV, and their lifetimes, which would smooth peaks and dips, are left out.", "A reflectance is a flat surface's at normal incidence, and the colour is that of its mirror reflection in daylight. They and ε are means over polarisations. The film is free-standing and has that mean ε, and the sunlight is AM1.5G. The sphere is far smaller than the wavelength, and a value for a range is a mean over photon energy. The dip is the lowest clear local minimum from 390 to 750 nm, and its place is only rough.", "r²SCAN puts the filled d bands of Ag too high, so any transitions from them begin too low, in a true metal by some tenths of an eV.", "The lowest plasmon is taken as the first energy at which ε₁ rises through zero with an ε₂ under 2, or under 5 if that zero is sharp. The strongest peak of energy loss can lie far higher. Over 8 eV ε₁ often grazes zero, so the plasmon can be many eV wide, and another zero could have counted. Its energy hasn't been tested against measurement."], "structure": {"cell": {"a": 4.751, "c": 23.294}, "sites": [["Sc", "6c", 0, 0, 0.1183], ["Sc", "6c", 0, 0, 0.3695], ["Ir", "3a", 0, 0, 0], ["Ag", "3b", 0, 0, 0.5], ["Ag", "6c", 0, 0, 0.2462]], "relaxed_in": "r²SCAN", "starting_structure": "a guess, made by putting other elements into another crystal's structure, and relaxing or resizing it with learned potentials"}, "values": {"unscreened_plasma_energy_of_free_electrons_eV": 4.22, "least_unscreened_plasma_energy_over_polarisations_eV": 3.9, "polarisation_of_plasmon_and_onset": "across c", "lowest_plasmon_eV": 11.74, "interband_onset_eV": null, "reflectance_percent": {"450 nm": 32, "550 nm": 39, "633 nm": 49, "650 nm": 51}, "permittivity_at_633_nm": {"ε1": -3.0, "ε2": 9.5}, "dip_in_reflectance": {"wavelength_nm": 450, "reflectance_percent": 32}, "interband_ε2": {"0.5 eV": 75, "0.75 eV": 34, "1 eV": 17, "1.25 eV": 13, "1.5 eV": 10, "2 eV": 8.9, "3 eV": 9.1, "5 eV": 8.1}, "plasmonic_quality_−ε1/ε2_at_633_nm": 0.31, "colour_CIELAB": {"L*": 70, "a*": 6, "b*": 9, "C*": 10}, "sunlight_absorbed_by_an_opaque_piece_percent": 43, "daylight_through_a_10_nm_film_percent": 46, "width_of_hyperbolic_range_eV": 0.0, "absorption_of_a_small_sphere_in_water_um2_per_um3": {"400 to 700 nm": 23, "700 to 1350 nm": 8.8}, "mean_interband_ε2_from_800_to_2500_nm": 25}, "ground_state": {"method": "r²SCAN", "program": "dft", "energy_above_hull_meV_per_atom": 6, "magnetic_order": "none"}, "notes_on_the_results": {"notes": ["The free electrons' plasma energy is 4.22 eV (4.4 across c and 3.9 along c). The plasmon is given for light polarised across c, where the crystal conducts best. That polarisation's ε₁ first rises through zero at 2.27 eV, but with an ε₂ of 7.4 that is too damped to count as a plasmon. The lowest zero that is sharp, or has little loss, is the plasmon at 11.74 eV.", "Up to 8 eV, the mean ε₂ of the transitions between bands has local peaks of 11 at 3.4 eV and 8.4 at 6.6 eV. For light polarised across c, the ε₂ of the transitions between bands is already over 1 at 0.3 eV, the lowest energy that is looked at, so no onset is given. A clear window, in which it stays under 1 just above the plasmon, is looked for only where the plasmon lies under 5 eV.", "Between 0.5 and 5 eV, a small sphere of it in water absorbs with its most prominent peak at 2.15 eV, where its cross-section for each volume is 26 μm² per μm³ and ε is −1.2 + 7.6i for the polarisation that absorbs most. By 5 eV that cross-section has risen further, to 59. The sphere's plasmon needs ε₁ near −3.5 and a small ε₂.", "From 5.20 eV to 5.42 eV, ε₁ is negative for one polarisation and positive for another, and that is the widest of several such stretches. But to count as hyperbolic it has to be larger in size than ε₂ in both, and no such range is 0.05 eV wide. Within that stretch it comes nearest at 5.35 eV, where ε is 0.65 + 6.4i across c and −0.66 + 6.2i along c."]}, "run_times": {"this_property": ["r²SCAN single point with independent-particle optics (8 atoms, 500 k-points, 130 bands, k·p interpolation between the k-points): 69 s on 4 vCPUs (AMD EPYC)."]}}